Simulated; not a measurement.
{"formula": "Sc5MgZn6", "space_group": "Immm", "property": "electron–phonon coupling and superconductivity", "method": {"name": "Harmonic phonons and their coupling to the electrons by linear response in r²SCAN, without spin–orbit coupling, and then the isotropic Eliashberg equations, with an assumed μ* of 0.13, the conventional value (arXiv:cond-mat/9604124), which we take at the phonons' root mean square energy", "program": "dft", "known_error": "In our tests on 39 superconductors it gave 0.3 to 5.5 times the measured transition temperature, and typically 1.3 times, on 20 its λ was typically 1.5 times the value inferred from experiment, and a few metals that hardly superconduct, or don't, got transitions of up to 12 K."}, "notes": ["The mesh of phonons stands for a supercell 14 Å wide. The electrons' smearing of 0.4 eV, with which the phonons were calculated, can hide a weak charge-density wave. For the sums over the Fermi surface, the phonons and their coupling were interpolated onto a much denser mesh.", "A transition temperature of zero means that none was found down to 0.1 K."], "caution": "Some of these results are doubtful; see the notes after them.", "values": {"electron_phonon_coupling_lambda": 0.33, "lambda_by_the_element_that_moves": {"Sc": 0.12, "Mg": 0.02, "Zn": 0.19}, "three_lowest_branches_share_of_lambda_percent": 21, "most_strongly_coupled_share_of_the_zone_that_gives_half_of_lambda_percent": 44, "superconducting_temperature_K": 0.0, "superconducting_temperature_at_other_mu_star_K": {"0.10": 0.16, "0.16": 0}, "superconducting_temperature_anisotropic_K": 0.0, "sommerfeld_coefficient_with_phonon_enhancement_mJ_per_K2_per_mol_of_formula_units": 22, "states_of_both_spins_at_fermi_level_per_eV_per_atom": 0.59, "plasma_energy_eV": 3.5, "root_mean_square_fermi_speed_1e6_m_per_s": 0.38, "coupling_weighted_logarithmic_mean_phonon_energy_meV": 15, "coupling_weighted_root_mean_square_phonon_energy_meV": 19, "lambda_times_mean_square_phonon_energy_meV2": 110, "phonon_energy_below_which_half_of_lambda_lies_meV": 14, "highest_phonon_energy_meV": 32}, "structure": {"cell": {"a": 4.666, "b": 6.668, "c": 14.056}, "sites": [["Sc", "2a", 0, 0, 0], ["Sc", "4i", 0, 0, 0.3354], ["Sc", "4j", 0.5, 0, 0.1683], ["Mg", "2d", 0.5, 0, 0.5], ["Zn", "4h", 0, 0.2461, 0.5], ["Zn", "8l", 0, 0.2534, 0.1657]], "relaxed_in": "r²SCAN", "starting_structure": "a calculated one from the Alexandria database"}, "ground_state": {"method": "r²SCAN", "program": "dft", "energy_above_hull_meV_per_atom": 12, "magnetic_order": "none"}, "notes_on_the_results": {"notes": ["With an eighth of the points on the mesh for the Fermi surface, λ comes out 1% lower. The full mesh's density of states is within 3% of the converged one. The phonons' own mesh wasn't refined. The phonons were calculated directly at none of the wavevectors that would double the primitive cell, so an instability there could be missed."]}, "run_times": {"this_property": ["r²SCAN single point (12 atoms, 48 k-points): 15 s on 4 vCPUs (Intel Xeon).", "r²SCAN single point (12 atoms, 432 k-points): 11 s on 16 vCPUs (Intel Xeon).", "r²SCAN relaxation (12 atoms, 200 k-points, 2 steps): 8 s on 16 vCPUs (Intel Xeon).", "r²SCAN DFPT electron–phonon coupling with its ground state, Boltzmann resistivity and Eliashberg equations (12 atoms, 72 k-points, 9-point q-mesh, 1,944-point fine k- and q-mesh): 2.3 h on 60 vCPUs (Intel Xeon).", "Together these used 138 vCPU-hours."]}}